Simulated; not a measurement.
{"formula": "Sn4AsTe2S", "space_group": "P2/m", "property": "Bader charges", "method": {"name": "r²SCAN+rVV10, with Bader's analysis of the density", "program": "our DFT code", "known_error": "In our tests on over 100 crystals, our DFT code's and VASP's mean charges of an element differed by 0.01 e in the median, and by about 0.3 e at most, in perchlorates, where our DFT code's match a calculation with all the electrons."}, "notes": ["Sites are numbered by element in the order of the structure's list, and are given only where an element's atoms differ by 0.05 e or more.", "A Bader charge is not an oxidation state: in a salt it's usually smaller, and in an alloy it also counts how the atoms share the space.", "Our own script averages the atoms' charges, and gives any maximum of the density on a bond between two like atoms of a non-metal or metalloid to those atoms.", "Electrons between the atoms, as in an electride, count as an atom's unless the density has a maximum there.", "The values leave out spin–orbit coupling."], "values": {"mean_charges_e": {"Sn": 0.78, "As": -0.81, "Te": -0.65, "S": -1.01}, "charges_of_unlike_sites_e": {"Sn1": 0.81, "Sn2": 0.75, "Te1": -0.69, "Te2": -0.61}, "mean_basin_volumes_Å3": {"Sn": 23.6, "As": 27.4, "Te": 35.2, "S": 26.4}}, "structure": {"cell": {"a": 7.368, "b": 4.217, "c": 7.446, "beta": 109.12}, "sites": [["Sn", "2m", 0.2585, 0, 0.7763], ["Sn", "2n", 0.2383, 0.5, 0.223], ["As", "1a", 0, 0, 0], ["Te", "1f", 0, 0.5, 0.5], ["Te", "1g", 0.5, 0, 0.5], ["S", "1e", 0.5, 0.5, 0]], "relaxed_in": "r²SCAN+rVV10", "starting_structure": "a calculated one from the Alexandria database"}, "ground_state": {"method": "r²SCAN+rVV10", "program": "our DFT code", "energy_above_hull_meV_per_atom": 59, "magnetic_order": "none"}, "run_times": {"this_property": ["Our DFT code, r²SCAN+rVV10 single point with Bader charges (8 atoms, 384 k-points): 14 s on 16 vCPUs (AMD EPYC)."]}}